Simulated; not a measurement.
{"property": "core-level binding energies and their shifts (XPS)", "surface": "α-cristobalite SiO₂(101) with 4.9 single silanols per nm²", "species": "What this step leaves on the surface.", "step": "Co-reactant's ligand exchange, on α-cristobalite SiO₂(101) with 4.9 single silanols per nm²: first Si(nPr)Cl₃ binds at O–H and loses Cl as HCl; and in this step H₂O replaces the grafted group's Cl with OH, releasing HCl", "equation": "O–Si(nPr)Cl₂* + H₂O → O–Si(nPr)Cl(OH)* + HCl", "notation": "A star marks what is bound to the surface. The atoms before a grafted atom count the surface's hydrogens that its ligands have taken, and it may be bonded to more. nPr is propyl.", "molecules": ["Si(nPr)Cl₃, trichloro(propyl)silane", "H₂O, water", "HCl, hydrogen chloride"], "structure_from": "r²SCAN+rVV10 in our DFT code relaxed it, after a search with a learned potential. In that functional the step's energy is -0.37 eV, where a negative one is downhill. That doesn't show that the step occurs, and the product may have lower forms.", "series": ["Core levels after a step on several surfaces: first Si(nPr)Cl₃ binds at X–H and loses Cl as HCl; and in this step H₂O replaces the grafted group's Cl with OH, releasing HCl, changing the surface", "Core levels after a step on α-cristobalite SiO₂(101) with 4.9 single silanols per nm²: first Si(nPr)L₃ binds at O–H and loses L as HL; and in this step H₂O replaces the grafted group's L with OH, releasing HL, changing the ligand L", "Core levels after a step on α-cristobalite SiO₂(101) with 4.9 single silanols per nm²: first a precursor of Si binds at O–H and loses Cl as HCl; and in this step H₂O replaces the grafted group's Cl with OH, releasing HCl, changing the rest of the precursor", "Core levels after a step on α-cristobalite SiO₂(101) with 4.9 single silanols per nm²: first Si(nPr)Cl₃ binds at O–H and loses Cl as HCl; and in this step H₂O replaces the grafted group's L with OH, releasing HL, changing which ligand L reacts"], "slab": "The slab was cut from the bulk crystal, with two sheets of tetrahedra. Its lowest layers are held at the bulk's places, and their cut bonds are capped with H. Its top was annealed with the learned potential PET-MAD-S 1.6, and r²SCAN+rVV10 then chose among several forms. Here its cell has 65 O, 33 Si, 23 H, 3 C and Cl in all, on 1.63 nm², which makes 0.61 of the added species per nm².", "definition": "A binding energy is the energy that takes one electron out of that atom's core shell, with the other electrons relaxed and the nuclei held, as in the main line of an X-ray photoelectron spectrum (XPS). It counts from the clean face's vacuum level, with the substrate's own lines held where they are on the clean face, as spectra are aligned in practice. A measured spectrum counts from the sample's Fermi level, and so lies several eV lower, so it's the distances between the lines here, the substrate's included, that compare with one. A shift is this line less the other, so that a positive one is a higher binding energy. Its initial-state part is the change in the depth of the shell's Kohn–Sham level without a hole, and its final-state part is the rest, which is negative where the hole is better screened. Satellites, multiplets and vibrations are left out.", "method": "Plane-wave PAW DFT in VASP 6.6.1, in r²SCAN, HSE06 and PBEsol, all on that one structure, with a cutoff of 450 eV, real-space projectors, Gaussian smearing of 0.05 eV, the Γ point, and the Coulomb kernel cut off across the vacuum. The PAW files are O, Si_GW, H, C and Cl_GW. Each energy is the difference of two self-consistent total energies, with and without the hole (ΔSCF). The hole is spherical and has no spin, and the rest of the core is frozen. The runs have no spin. The electron leaves the slab. Our own classical correction turns the thin slab, with a hole in every cell, into a thick solid with one hole. It treats the hole as a charge in a layered dielectric (after Komsa and Pasquarello, Phys. Rev. Lett. 110, 095505, 2013), whose permittivity is the slab's own answer to a field in r²SCAN. With a hole the bands' fillings are held, with few or no empty bands, so VASP's warnings of too few bands and of their order are expected. The energy is minimised until a step gains under 3 meV, or for at most 16 steps (twice, if those still gain over 30), in PBEsol from the ground state's orbitals, and then in each other functional from the last one's. That aims at the state which grows out of the ground state, though where the hole pulls an empty level down, electrons can drift into it. Charges are Bader's, from critic2, and count the hole's own. They're only a rough guide to a shift, since a hole makes its atom's basin swell, and the border between two atoms of one element moves easily. So a species' gain of Bader electrons overstates what the hole draws from the slab, most of all where its atom is bonded to the surface. A bond here is a distance within about 0.4 Å of the sum of two covalent radii. For H that is 0.3 Å, so a line's fragment may be named without an H that bridges to the surface.", "scale": "The calculation gives only differences, so each functional is made to match one measured line of each element, which no shift depends on: Si 2p3/2 at 107.1 eV in SiH4 gas (our estimate from the 107.3 eV that Ozaki et al., 2016 give for Si 2p, which we take for the doublet's centre); Cl 2p3/2 at 207.39 eV in HCl gas (as given by Beach, 1985); O 1s at 539.9 eV in H2O gas (as given by Ozaki et al., 2016); C 1s at 290.84 eV in CH4 gas (as given by Wang and Chong, 2025).", "known_errors": "Our lab check was on OH, water and small molecules on oxides, half of them on TiO₂. r²SCAN missed 14 measured shifts between two lines of one element in one sample by 0.30 eV on average, or 11% of their mean size (HSE06 by 0.31 eV and PBEsol by 0.29 eV), and by 1.1 at most, and had the right sign in 14 of the 14 of 0.2 eV or more. It missed 4 distances between lines of unlike elements by 0.34 eV on average, or 0.16% (HSE06 by 0.26 eV and PBEsol by 0.53 eV), and by 0.5 at most. That met our own marks. It had no case like this one, with such a species on this sort of substrate, so these values' errors may be larger. On the molecules by which we chose the PAW files, r²SCAN's shifts differed on average from those of all-electron PySCF, whose whole core relaxes, by 0.18 eV for Si (7%; 6 molecules; 0.11 eV in the final-state part alone), 0.09 eV for Cl (3%; 7 molecules; 0.03 eV in the final-state part alone), 0.03 eV for O (2%; 8 molecules; 0.05 eV in the final-state part alone) and 0.05 eV for C (1%; 10 molecules; 0.03 eV in the final-state part alone). In tests on a few insulators and semiconductors, a line moved by 0.03 eV on average and 0.16 at most with the holes twice as far apart, at the same coverage (21 holes, in PBEsol); by 0.03 eV on average and 0.10 at most with a thicker slab (9 holes, in PBEsol); by 0.01 eV on average and 0.08 at most with a finer k-mesh (15 holes, in PBEsol); by 0.03 eV on average and 0.13 at most with a cutoff of 600 eV and exact projectors (9 holes, in r²SCAN). Between our thin slabs of one compound, the distance of the substrate's own lines from each other varies by up to about 0.4 eV (0.7 in SrTiO₃). No shift of a surface species from a free molecule was checked against measurements, and such a one also has the error of the face's vacuum level. The lines are for this coverage, and include the field of the species in the other cells. In three PBEsol tests outside metals, a quarter of the coverage moved a line by 0.14 to 0.37 eV, or 14 to 27% of the species' change to the vacuum level. A line also depends on its structure: bonds 0.02 Å shorter moved one molecule's Hf 4f by 0.22 eV.", "substrate": {"about": "Its own lines are of a hole on one atom near the clean slab's middle, which is only 4 Å under its outermost atoms, moved by their initial-state shifts to the mean of that element's atoms there.", "binding_energy_eV": {"Si 2p3/2": {"r²SCAN": 108.64, "HSE06": 108.69, "PBEsol": 108.4}, "O 1s": {"r²SCAN": 537.97, "HSE06": 537.95, "PBEsol": 537.94}}, "electronic_permittivity_in_the_slab's_middle_in_r²SCAN": 2.2, "change_of_the_vacuum_level_from_the_clean_face's_in_r²SCAN_eV": -0.07}, "lines": [{"line": "Si 2p3/2", "atom": "Si1", "which_is": "Si in C3H8ClOSi, bonded to O, C and Cl, and to O of the surface", "atoms_like_it_with_itself": 1, "bond_lengths_ang": {"O": [1.64], "C": [1.84], "Cl": [2.06], "surface O": [1.62]}, "height_over_the_clean_face's_outermost_heavy_atom_ang": 1.2, "binding_energy_eV": {"r²SCAN": 107.99, "HSE06": 108.05, "PBEsol": 107.82}, "shifts": [{"from": "the substrate's own line", "eV": {"r²SCAN": -0.65, "HSE06": -0.64, "PBEsol": -0.58}, "initial-state_part_in_r²SCAN_eV": -0.44, "final-state_part_in_r²SCAN_eV": -0.21}, {"from": "free Si(nPr)Cl3's Si bonded to C and 3 Cl", "eV": {"r²SCAN": -0.91, "HSE06": -0.93, "PBEsol": -0.94}, "initial-state_part_in_r²SCAN_eV": -0.66, "final-state_part_in_r²SCAN_eV": -0.25}], "in_r²SCAN": {"bader_charge_without_and_with_the_hole_e": [3.02, 2.65], "species'_gain_of_bader_electrons_with_the_hole": 0.22, "correction_for_the_hole's_images_already_included_eV": 2.18}}, {"line": "Cl 2p3/2", "atom": "Cl2", "which_is": "Cl in C3H8ClOSi, bonded to Si", "atoms_like_it_with_itself": 1, "bond_lengths_ang": {"Si": [2.06]}, "height_over_the_clean_face's_outermost_heavy_atom_ang": 1.8, "binding_energy_eV": {"r²SCAN": 205.43, "HSE06": 205.43, "PBEsol": 205.39}, "shifts": [{"from": "free Si(nPr)Cl3's Cl bonded to Si", "eV": {"r²SCAN": -0.72, "HSE06": -0.71, "PBEsol": -0.74}, "initial-state_part_in_r²SCAN_eV": -0.16, "final-state_part_in_r²SCAN_eV": -0.56}], "in_r²SCAN": {"bader_charge_without_and_with_the_hole_e": [-0.77, 0.02], "species'_gain_of_bader_electrons_with_the_hole": 0.1, "correction_for_the_hole's_images_already_included_eV": 2.22}}, {"line": "O 1s", "atom": "O3", "which_is": "O in C3H8ClOSi, bonded to H and Si", "atoms_like_it_with_itself": 1, "bond_lengths_ang": {"H": [0.97], "Si": [1.64]}, "hydrogen_bonds": ["accepted from O, 1.87 Å from the H", "donated to O, 1.95 Å from the H"], "height_over_the_clean_face's_outermost_heavy_atom_ang": 1.3, "binding_energy_eV": {"r²SCAN": 538.26, "HSE06": 538.25, "PBEsol": 538.23}, "shifts": [{"from": "the substrate's own line", "eV": {"r²SCAN": 0.29, "HSE06": 0.29, "PBEsol": 0.29}, "initial-state_part_in_r²SCAN_eV": 0.0, "final-state_part_in_r²SCAN_eV": 0.29}, {"from": "free H2O's O bonded to 2 H", "eV": {"r²SCAN": -1.64, "HSE06": -1.65, "PBEsol": -1.67}, "initial-state_part_in_r²SCAN_eV": 0.59, "final-state_part_in_r²SCAN_eV": -2.23}], "in_r²SCAN": {"bader_charge_without_and_with_the_hole_e": [-1.48, -0.89], "species'_gain_of_bader_electrons_with_the_hole": 0.13, "correction_for_the_hole's_images_already_included_eV": 2.17}}, {"line": "C 1s", "atom": "C4", "which_is": "C in C3H8ClOSi, bonded to 2 H, C and Si", "atoms_like_it_with_itself": 1, "bond_lengths_ang": {"H": [1.09, 1.1], "C": [1.54], "Si": [1.84]}, "height_over_the_clean_face's_outermost_heavy_atom_ang": 2.2, "binding_energy_eV": {"r²SCAN": 289.94, "HSE06": 290.0, "PBEsol": 290.01}, "shifts": [{"from": "free Si(nPr)Cl3's C bonded to 2 H, C and Si", "eV": {"r²SCAN": -0.67, "HSE06": -0.67, "PBEsol": -0.69}, "initial-state_part_in_r²SCAN_eV": -0.23, "final-state_part_in_r²SCAN_eV": -0.44}], "in_r²SCAN": {"bader_charge_without_and_with_the_hole_e": [-0.76, -1.4], "species'_gain_of_bader_electrons_with_the_hole": 0.08, "correction_for_the_hole's_images_already_included_eV": 2.27}}, {"line": "C 1s", "atom": "C5", "which_is": "C in C3H8ClOSi, bonded to 3 H and C", "atoms_like_it_with_itself": 1, "bond_lengths_ang": {"H": [1.09, 1.09, 1.09], "C": [1.52]}, "height_over_the_clean_face's_outermost_heavy_atom_ang": 1.6, "binding_energy_eV": {"r²SCAN": 289.95, "HSE06": 289.96, "PBEsol": 289.92}, "shifts": [{"from": "free Si(nPr)Cl3's C bonded to 3 H and C", "eV": {"r²SCAN": -0.83, "HSE06": -0.84, "PBEsol": -0.89}, "initial-state_part_in_r²SCAN_eV": -0.17, "final-state_part_in_r²SCAN_eV": -0.66}], "in_r²SCAN": {"bader_charge_without_and_with_the_hole_e": [0.05, -1.1], "species'_gain_of_bader_electrons_with_the_hole": 0.05, "correction_for_the_hole's_images_already_included_eV": 2.22}}, {"line": "C 1s", "atom": "C6", "which_is": "C in C3H8ClOSi, bonded to 2 H and 2 C", "atoms_like_it_with_itself": 1, "bond_lengths_ang": {"H": [1.09, 1.09], "C": [1.52, 1.54]}, "height_over_the_clean_face's_outermost_heavy_atom_ang": 1.7, "binding_energy_eV": {"r²SCAN": 290.29, "HSE06": 290.32, "PBEsol": 290.3}, "shifts": [{"from": "free Si(nPr)Cl3's C bonded to 2 H and 2 C", "eV": {"r²SCAN": -0.72, "HSE06": -0.72, "PBEsol": -0.76}, "initial-state_part_in_r²SCAN_eV": -0.14, "final-state_part_in_r²SCAN_eV": -0.58}], "in_r²SCAN": {"bader_charge_without_and_with_the_hole_e": [0.09, -1.02], "species'_gain_of_bader_electrons_with_the_hole": 0.06, "correction_for_the_hole's_images_already_included_eV": 2.23}}, {"line": "O 1s", "atom": "O7", "which_is": "surface O bonded to Si, and to Si of the species", "atoms_like_it_with_itself": 1, "bond_lengths_ang": {"Si": [1.61], "species Si": [1.62]}, "height_over_the_clean_face's_outermost_heavy_atom_ang": -0.4, "binding_energy_eV": {"r²SCAN": 537.84, "HSE06": 537.79, "PBEsol": 537.81}, "shifts": [{"from": "the substrate's own line", "eV": {"r²SCAN": -0.14, "HSE06": -0.16, "PBEsol": -0.14}, "initial-state_part_in_r²SCAN_eV": -0.04, "final-state_part_in_r²SCAN_eV": -0.1}], "in_r²SCAN": {"bader_charge_without_and_with_the_hole_e": [-1.64, -0.92], "correction_for_the_hole's_images_already_included_eV": 2.07}}], "agreement_of_the_functionals": {"shifts_whose_sign_they_agree_on": 9, "shifts_whose_sign_they_disagree_on": 0, "their_mean_span": "0.03 eV, or 4% of the shifts' mean size"}, "clean_face's_top_atoms'_binding_energies_in_r²SCAN_eV": ["O bonded to H and Si, 0.3 Å deep: 538.52", "Si bonded to 4 O, 1.4 Å deep: 108.74", "O bonded to 2 Si, 1.3 Å deep: 538.13", "Si bonded to 4 O, 1.8 Å deep: 108.64", "O bonded to 2 Si, 1.9 Å deep: 538.04", "Si bonded to 4 O, 2.3 Å deep: 108.73", "O bonded to 2 Si, 2.9 Å deep: 537.98", "Si bonded to 4 O, 2.9 Å deep: 108.63"], "structure": {"about": "In Å, with z along the outward normal. The atoms with lines are numbered, and the rest of the species and the slab's nearest atoms follow.", "cell_ang": [[12.857, 0.0, 0.0], [-2.052, 12.692, 0.0], [0.0, 0.0, 22.0]], "atoms": ["Si1 0.00 0.00 0.00", "Cl2 1.09 -1.66 0.56", "O3 0.96 1.32 0.15", "C4 -1.52 0.24 1.01", "C5 -2.61 -2.00 0.40", "C6 -2.77 -0.49 0.49", "O7 -0.38 -0.19 -1.56", "H -2.32 -2.42 1.37", "H -1.85 -2.29 -0.33", "H -3.55 -2.47 0.10", "H -3.03 -0.09 -0.49", "H -3.61 -0.25 1.14", "H -1.30 -0.07 2.04", "H -1.70 1.32 1.05", "H 1.88 1.16 -0.14", "Si -0.39 -0.85 -3.03", "H 0.09 2.76 -0.66", "O 3.33 0.24 -1.07", "H 3.20 -0.71 -0.95", "O 0.22 0.23 -4.06", "O -1.89 -1.29 -3.43", "O 0.49 -2.20 -3.05", "O -4.36 -1.42 -2.52", "O -3.20 0.92 -3.09", "O -5.96 -3.14 -1.18", "O -0.56 3.35 -1.10", "O 2.19 1.66 -2.95", "H -5.71 -4.07 -1.11", "Si 3.53 0.84 -2.57", "H -2.83 2.98 -1.18", "Si -3.36 -0.63 -3.51", "O -3.74 2.98 -1.50", "O -0.65 -4.57 -2.52", "Si 1.01 1.65 -4.05", "Si -5.64 -2.41 -2.60", "Si -3.99 2.32 -2.97"]}, "run_times": ["the ground state of a slab in VASP, in PBEsol and then r²SCAN and then HSE06, with its answer to a field (125 atoms): 1,860 s on 16 vCPUs (AMD EPYC).", "a core hole of a slab in VASP, in PBEsol and then r²SCAN and then HSE06, 7 runs (125 atoms): 693 to 1,133 s each on 16 vCPUs (AMD EPYC)."]}